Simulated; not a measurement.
{"formula": "HfPd4Pt4", "space_group": "I4/mmm", "property": "optical response and colour of a metal", "method": {"name": "r²SCAN", "program": "dft", "known_error": "In our tests on 21 metals, its reflectance near 633 nm missed the measured one by 4 percentage points in the median, but by 19 to 28 in copper, TiN and AuAl₂, and in an earlier test by 38 in VN."}, "notes": ["The spectrum is that of independent particles, without local fields or spin–orbit coupling. The free electrons' damping isn't calculated, but taken as 0.1 eV. The transitions between bands are smeared by 0.1 eV, and their lifetimes, which would smooth peaks and dips, are left out.", "A reflectance is a flat surface's at normal incidence, and the colour is that of its mirror reflection in daylight. They and ε are means over polarisations. The film is free-standing and has that mean ε, and the sunlight is AM1.5G. The sphere is far smaller than the wavelength, and a value for a range is a mean over photon energy.", "The lowest plasmon is taken as the first energy at which ε₁ rises through zero with an ε₂ under 2, or under 5 if that zero is sharp. The strongest peak of energy loss can lie far higher. Over 8 eV ε₁ often grazes zero, so the plasmon can be many eV wide, and another zero could have counted. Its energy hasn't been tested against measurement."], "values": {"unscreened_plasma_energy_of_free_electrons_eV": 5.25, "least_unscreened_plasma_energy_over_polarisations_eV": 4.81, "polarisation_of_plasmon_and_onset": "across c", "lowest_plasmon_eV": 22.15, "interband_onset_eV": null, "reflectance_percent": {"450 nm": 55, "550 nm": 58, "633 nm": 61, "650 nm": 61}, "permittivity_at_633_nm": {"ε1": -6.0, "ε2": 23}, "interband_ε2": {"0.5 eV": 86, "0.75 eV": 52, "1 eV": 37, "1.25 eV": 35, "1.5 eV": 28, "2 eV": 22, "3 eV": 16, "5 eV": 6.5}, "plasmonic_quality_−ε1/ε2_at_633_nm": 0.27, "colour_CIELAB": {"L*": 81, "a*": 1, "b*": 3, "C*": 4}, "sunlight_absorbed_by_an_opaque_piece_percent": 34, "daylight_through_a_10_nm_film_percent": 21, "width_of_hyperbolic_range_eV": 0.0, "absorption_of_a_small_sphere_in_water_um2_per_um3": {"400 to 700 nm": 14, "700 to 1350 nm": 4.3}, "mean_interband_ε2_from_800_to_2500_nm": 44}, "structure": {"cell": {"a": 8.356, "c": 3.999}, "sites": [["Hf", "2a", 0, 0, 0], ["Pd", "8i", 0.3321, 0, 0], ["Pt", "8h", 0.3346, 0.3346, 0]], "relaxed_in": "r²SCAN", "starting_structure": "a calculated one, made by putting other elements into a structure from the Materials Project or the Crystallography Open Database and relaxing it with the learned potential PET-OMat"}, "ground_state": {"method": "r²SCAN", "program": "dft", "energy_above_hull_meV_per_atom": 8, "magnetic_order": "none"}, "notes_on_the_results": {"notes": ["The free electrons' plasma energy is 5.25 eV (5.5 across c and 4.8 along c). The plasmon is given for light polarised across c, where the crystal conducts best. That polarisation's ε₁ first rises through zero at 8.71 eV, but with an ε₂ of 2.8 that is too damped to count as a plasmon. With such a loss a zero counts only if its width is under a fifth of its energy, and this one's width is 3.52 eV. The lowest zero that is sharp, or has little loss, is the plasmon at 22.15 eV.", "For light polarised across c, the ε₂ of the transitions between bands is already over 1 at 0.3 eV, the lowest energy that is looked at, so no onset is given. A clear window, in which it stays under 1 just above the plasmon, is looked for only where the plasmon lies under 5 eV.", "The absorption of a small sphere of it in water has no strong, clear peak between 0.5 and 5 eV, but rises to 82 μm² per μm³ by 5 eV. The sphere's plasmon needs ε₁ near −3.5 and a small ε₂."]}, "run_times": {"this_property": ["r²SCAN single point with independent-particle optics (9 atoms, 648 k-points, 176 bands, k·p interpolation between the k-points): 2.8 min on 4 vCPUs (AMD EPYC)."]}}